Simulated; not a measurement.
{"formula": "Cd2TeS", "space_group": "R3m", "property": "piezoelectric response", "method": {"name": "r²SCAN+rVV10, from the Berry phases and stresses of strained cells, the Born charges and the vibrations at Γ, at 0 K, with the response to a field in r²SCAN", "program": "dft", "known_error": "In our tests of r²SCAN on three crystals like wurtzite, d₃₃ was 2 to 20% from the measured one, and a soft crystal's coefficients, or those whose electrons' and atoms' parts largely cancel, can be much further off."}, "notes": ["The coefficients are the independent ones of one domain, in Voigt's notation, with x along a and y in the plane of a and b. e is for a held strain, and d for a free crystal. Both change sign in the inverted crystal.", "The remaining notes are on the crystal's structure and ground state.", "The ground state's two gaps alone don't show whether spin–orbit coupling has inverted the bands.", "With spin–orbit coupling a gap in r²SCAN+rVV10 is usually too narrow, unless the bands are inverted, so it needn't be nearer the real one than the gap without."], "caution": "Some of these results are doubtful; see the notes after them.", "values": {"largest_longitudinal_e_C_per_m2": 0.3, "largest_longitudinal_d_pC_per_N": 5.3, "largest_shear_d_pC_per_N": 8.0, "size_of_hydrostatic_d_pC_per_N": 1.4, "largest_longitudinal_g_mV_m_per_N": 58.2, "largest_thickness_coupling_k2_percent": 1.2, "largest_shear_thickness_coupling_k2_percent": 1.5, "largest_clamped_film_e31f_C_per_m2": 0.19, "largest_harvesting_figure_GPa": 0.4, "e_C_per_m2": {"e15": -0.09, "e22": -0.13, "e31": -0.03, "e33": 0.3}, "d_pC_per_N": {"d15": -4.7, "d22": -2.7, "d31": -1.9, "d33": 5.3}, "elastic_constants_GPa": {"C11": 74.3, "C12": 38.8, "C13": 35.9, "C33": 81.6, "C44": 11.6, "C14": -6.2}}, "structure": {"cell": {"a": 4.365, "c": 21.5}, "sites": [["Cd", "3a", 0, 0, 0], ["Cd", "3a", 0, 0, 0.4827], ["Te", "3a", 0, 0, 0.6138], ["S", "3a", 0, 0, 0.1175]], "relaxed_in": "r²SCAN+rVV10", "starting_structure": "a calculated one from the Alexandria database"}, "ground_state": {"method": "r²SCAN+rVV10", "program": "dft", "energy_above_hull_meV_per_atom": 52, "magnetic_order": "none"}, "notes_on_the_results": {"notes": ["The longitudinal e is largest in size along c, at +0.30 C/m². Of that, −0.70 comes from the electrons with the atoms held, and +1.00 from the atoms' shifts.", "A plate's most nearly longitudinal thickness vibration has a coupling k² of up to 1.2%, with the plate's normal along c. Along it, the static permittivity with the cell held is 10.2, and the stiffness against stretching is 82 GPa. A shear thickness vibration's k² is up to 1.5%, with the normal along (x, y, z) = (0.00, 0.59, 0.80). Its motion is along (x, y, z) = (0.00, 0.82, −0.58), with an e of 0.17 C/m² in size and a stiffness at zero field of 22.0 GPa. The static permittivity along that normal is 10.3.", "In a film that its substrate holds in the plane, the transverse coefficient e₃₁,f, which is the charge on its faces for a stretch in the plane, is up to 0.19 C/m² in size, with the film's normal along (x, y, z) = (0.00, 0.94, 0.33). With that normal, e₃₁,f is +0.19 C/m² for a stretch along (x, y, z) = (0.00, −0.33, 0.94), against +0.18 for one across that. Of the +0.19, −0.71 comes from the electrons with the atoms held, and +0.90 from the atoms' shifts, to which the vibration at 153 cm⁻¹ (51% Cd and 49% Te, by kinetic energy) gives +0.48. The harvesting figure e₃₁,f²/ε is up to 0.40 GPa, with the normal along (x, y, z) = (0.00, 0.94, 0.33), where the film's relative permittivity is 10.7.", "In size, the largest longitudinal d is 5.3 pC/N, along c. The largest voltage coefficient g of a plate with electrodes on its faces, which is d over the free crystal's permittivity, both along its normal, is 58.2 mV m/N, along c. The largest shear coefficient of any cut is 8.0 pC/N in size, with the field along (x, y, z) = (0.00, 0.57, 0.82), and the shear in a plane that contains the field. The hydrostatic coefficient, which is the polarisation that an equal pressure on all sides gives, is 1.4 pC/N in size. For a field along the polar axis, in whichever sense gives the larger result, the least of the three principal strain coefficients is −1.9 pC/N.", "Spin–orbit coupling more than halves the gap in r²SCAN+rVV10, so these values, which leave it out, may be far off.", "The remaining notes are on the crystal's structure and ground state.", "Another structure of this formula, one from Alexandria in space group I-42d, lies 33 meV per atom below the crystal.", "In r²SCAN+rVV10, a gap as narrow as this crystal's is often half the real one, or less."]}, "run_times": {"this_property": ["r²SCAN+rVV10 finite-difference Γ-point phonons with their ground state (4 atoms, 392 k-points): 27 s on 16 vCPUs (AMD EPYC).", "r²SCAN DFPT permittivity and Born charges with their ground state (4 atoms, 392 k-points, further k-points of its own for the field's response): 26 s on 16 vCPUs (AMD EPYC).", "r²SCAN+rVV10 single point with Berry-phase polarisation (4 atoms, 11×11×11 k-mesh): 31 s on 4 vCPUs (Intel Xeon).", "r²SCAN+rVV10 single point with Berry-phase polarisation, 4 runs (4 atoms, 11×11×11 k-mesh): 12 to 18 s each on 16 vCPUs (AMD EPYC), summing to 61 s.", "Together these used 32 vCPU-minutes."]}}